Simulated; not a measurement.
{"formula": "LaPd4Sb", "space_group": "Cmmm", "property": "electric field gradients and quadrupole couplings", "method": {"name": "r²SCAN", "program": "our DFT code", "known_error": "In our tests on 74 crystals, 83 quadrupole couplings of various elements lay typically 10% from the measured ones, and within 25% four times in five, though small ones can be far off."}, "notes": ["The gradients are for atoms at rest. Vzz is the tensor's principal value of largest size. A coupling is the size of eQVzz/h, for the isotope's tabulated quadrupole moment Q (Stone, IAEA, INDC(NDS)-0833, 2021). A site's number counts its element's sites in the structure's order.", "Spin–orbit coupling is left out, which can move the gradients at and beside Sb. In our tests it moved some heavy elements' by next to nothing, and Bi's in Bi₂Se₃ by over half."], "caution": "Some of these results are doubtful; see the notes after them.", "structure": {"cell": {"a": 5.596, "b": 9.062, "c": 4.61}, "sites": [["La", "2a", 0, 0, 0], ["Pd", "4f", 0.25, 0.25, 0.5], ["Pd", "4i", 0, 0.3338, 0], ["Sb", "2c", 0.5, 0, 0.5]], "relaxed_in": "r²SCAN", "starting_structure": "a guess, made by putting other elements into another crystal's structure, and relaxing or resizing it with learned potentials"}, "values": {"sites": {"La": {"Vzz_1e21_V_per_m2": 9.56, "asymmetry": 0.22, "isotope": "139La", "quadrupole_coupling_size_MHz": 47.6, "highest_NQR_line_MHz": 10.2}, "Pd1": {"Vzz_1e21_V_per_m2": 5.92, "asymmetry": 0.06, "isotope": "105Pd", "quadrupole_coupling_size_MHz": 94.6, "highest_NQR_line_MHz": 28.3}, "Pd2": {"Vzz_1e21_V_per_m2": -6.1, "asymmetry": 0.26, "isotope": "105Pd", "quadrupole_coupling_size_MHz": 97.4, "highest_NQR_line_MHz": 28.8}, "Sb": {"Vzz_1e21_V_per_m2": -5.33, "asymmetry": 0.65, "Vzz_axis": "along a", "isotope": "121Sb", "quadrupole_coupling_size_MHz": 70.0, "highest_NQR_line_MHz": 19.6}}}, "ground_state": {"method": "r²SCAN", "program": "our DFT code", "energy_above_hull_meV_per_atom": 0, "magnetic_order": "none"}, "notes_on_the_results": {"notes": ["By Löwdin's projections, Sb's p orbital along the axis of Vzz holds 1.23 electrons, and the two across it 1.15 each on average. These counts move charge from anions to cations, so they compare only between sites with like neighbours, and to about 0.03 electron. In our tests an imbalance of under 0.2 electron followed the gradient poorly.", "The gradient at Pd1 and Pd2 is what is left of large parts that cancel. In our repeats of gradients over 0.3 × 10²¹ V/m² that passed our other checks, our DFT code's and VASP's sizes differed by over a quarter at 3 of 36 sites of Pd and 12 of 55 of Pt.", "At La, Pd1 and Pd2, a coarser mesh of k-points may change the gradient by up to a quarter, or by 0.04 × 10²¹ V/m² where it is small."]}, "run_times": {"this_property": ["Our DFT code, r²SCAN single point with electric field gradients, 2 runs (6 atoms): 14 s (1,728 k-points) and 22 s (3,240 k-points) on 16 vCPUs (AMD EPYC).", "Our DFT code, r²SCAN single point (6 atoms, 768 k-points): 26 s on 4 vCPUs (AMD EPYC).", "Together these used 11 vCPU-minutes."]}}